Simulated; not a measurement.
{"formula": "SrZn2(AsO4)2", "space_group": "P2_1/c", "property": "point defect", "of": {"defect": "As on Zn's site", "site": ["Zn", "4e", 0.4276, 0.0735, 0.7217]}, "method": {"name": "r²SCAN supercell at one k-point, searched from several starting structures in PBEsol, corrected for its size, and set against HSE06's band edges", "program": "VASP 6.6.1, with our DFT code for the band edges and the permittivity, and pydefect 0.10.1 for the correction", "known_error": "This sort of defect wasn't checked systematically, but donors' levels deeper than 0.1 eV were 0.4 eV from measured ones on average, and anion vacancies' 0.6 eV; formation energies were 0.5 eV off for Schottky and Frenkel pairs, nearly all in halides, and a like calculation of neutral oxygen vacancies was 0.8 eV off."}, "notes": ["Charges from +3 to +1 were calculated, in a supercell of 104 atoms whose images lie 12.4 Å apart. There, at one mean-value k-point, away from Γ, VASP relaxed twelve defect structures with PBEsol, and then, with r²SCAN, the best at each charge that the defect held. A relaxation stops, often at its first step in the second functional, once it is predicted to gain under 4 meV more in the first or 8 meV in the second, and that gain is counted. One that runs out of steps may have up to 50 meV left. The size correction (after Kumagai and Oba) uses a static permittivity of 7.1 to 7.6 by axis. Of two sites it is on the one that is lowest at a charge of +3, by 0.14 eV in PBEsol. Its other charges were started only there, and on another site its levels may differ.", "The remaining notes are on the crystal's structure and ground state.", "The gap in r²SCAN is typically 20 to 30% too narrow, by our tests."], "caution": "Some of these results are doubtful; see the notes after them.", "structure": {"cell": {"a": 8.597, "b": 9.753, "c": 9.278, "beta": 92.06}, "sites": [["Sr", "4e", 0.2487, 0.0834, 0.1149], ["Zn", "4e", 0.0769, 0.6851, 0.0485], ["Zn", "4e", 0.4276, 0.0735, 0.7217], ["As", "4e", 0.0595, 0.0827, 0.7512], ["As", "4e", 0.4503, 0.7033, 0.062], ["O", "4e", 0.0195, 0.0647, 0.312], ["O", "4e", 0.0607, 0.6255, 0.6151], ["O", "4e", 0.0693, 0.2002, 0.6189], ["O", "4e", 0.2382, 0.0664, 0.8324], ["O", "4e", 0.2832, 0.6322, 0.0002], ["O", "4e", 0.4164, 0.2056, 0.5677], ["O", "4e", 0.4283, 0.6331, 0.6186], ["O", "4e", 0.4746, 0.1037, 0.3025]], "relaxed_in": "r²SCAN", "starting_structure": "a measured one from the Crystallography Open Database"}, "values": {"host_band_gap_eV": 5.08, "stable_charges": [1], "further_charges_may_be_stable": true, "transition_levels": [], "formation_energy_with_fermi_level_at_valence_band_top_eV": {"+1": -1.39}, "formation_energy_with_fermi_level_in_mid_gap_eV": 1.15, "growth_for_these_energies": {"favours_the_defect": "most", "chemical_potentials_from_elements_at_0_K_eV": {"As": -0.61, "Zn": -1.83}, "in_equilibrium_with": ["solid Sr₃(AsO₄)₂ from the Materials Project", "solid As₂O₃ from the Materials Project", "solid SrAs₂O₆ from the Materials Project"]}, "opposite_growth": {"chemical_potentials_from_elements_at_0_K_eV": {"As": -2.51, "Zn": -2.17}, "in_equilibrium_with": ["O₂ gas at 1000 K and 1 bar", "solid Sr₃(AsO₄)₂ from the Materials Project", "solid ZnO from the Materials Project"], "adds_to_formation_energy_eV": 1.55}}, "ground_state": {"method": "r²SCAN", "program": "our DFT code", "energy_above_hull_meV_per_atom": 0, "magnetic_order": "none"}, "notes_on_the_results": {"notes": ["Aligned by the mean electrostatic potential, HSE06's valence-band top lies 0.89 eV below r²SCAN's, and its conduction-band bottom 0.43 eV above r²SCAN's, whose gap is 3.75 eV with the supercell's settings. Unless it is said below, a deep level stays put while those edges move, so its depth changes by that edge's shift.", "At a charge of +3, it has 4 O at 1.71 Å, where Zn had 4 O at 1.92 to 1.98 Å. At a charge of +1, it has 4 O at 1.86 to 2.24 Å, where Zn had 4 O at 1.92 to 1.98 Å, and lies 0.3 Å off the site.", "The following capture's numbers are only for information, and aren't settled, since the energy of one of its two charges isn't. At a charge of +3 the defect can capture an electron from the conduction-band bottom, which frees 3.37 eV. The atoms then move, by 4.4 amu^½ Å in mass-weighted distance, and give 1.69 eV to phonons, so the emission peaks at 1.69 eV. Of that relaxation, 0.36 eV is the correction for the cell's size, mostly for the ions' polarisation beyond it. The motion and its forces are only those within the cell. By the forces that set off that motion, the phonons' mean energy is 51 meV, and so the Huang–Rhys factor is 33. That makes the band 0.69 eV wide at half its height in the cold, and 0.79 eV at 300 K. The two states' parabolas cross 0.42 eV up, which is the classical barrier to capture without light. Any error in HSE06's gap passes into these energies. This capture is at the level (+3/+2), 1.70 eV above the valence-band top and 3.37 eV below the conduction-band bottom. That isn't among the levels above, since the state at a charge of +2 misses being stable by 0.20 eV where it comes nearest. In that state, with one unpaired electron and 84% of the atoms' spin on one As and three O, it has 4 O at 1.80 to 1.90 Å, where Zn had 4 O at 1.92 to 1.98 Å.", "No run was made at a negative charge, since the search stops where PBEsol shows no level of the defect's own for more electrons, so such a state isn't ruled out. No search was made for a distortion that traps its electron on the host's atoms, and one so light is taken to stay free.", "At a charge of +3, but for the move of the valence-band top to HSE06's, holes are bound hardly more deeply than in the perfect crystal, if at all, and may lie on the host. So that charge isn't counted. Whether a charge more positive than +1 is stable isn't known, since that turns on an energy that this method can't give. No charge more negative than +1 was calculated. The defect may rearrange again to take more carriers, so which of those are stable isn't known.", "These numbers aren't settled, and are only for information. With the Fermi level at the valence-band top, the formation energy came out at −4.39 eV at a charge of +3, −2.69 eV at +2 and 3.58 eV at 0. Counted from the valence-band top, the runs put the level (+3/+1) at 1.50 eV and the level (+1/0) at 4.96 eV.", "O₂ is taken as no richer than at 1000 K and 1 bar, and all else is at 0 K. With the Fermi level less than 1.39 eV above the valence-band top its energy is below zero, so it would form until it had pushed the Fermi level back.", "Only the nearest neighbours are listed, so longer bonds may be left out. HSE06 often makes so wide a gap too narrow, by a few tenths of an eV or, in the widest, by over 2 eV, so levels may lie further from one edge or both than is given, and one just inside the true gap may be missed. The edges' error also passes into the formation energies of charged states, and of those with a shallow or localised carrier."]}, "run_times": {"this_property": ["Our DFT code, r²SCAN single point (52 atoms, 16 k-points): 14 s on 16 vCPUs (AMD EPYC).", "Our DFT code, HSE06 single point (52 atoms, 8 k-points): 3.6 min on 32 vCPUs (AMD EPYC).", "Our DFT code, r²SCAN single point with band energies (52 atoms, 36 k-points, bands at 4 k-points): 24 s on 16 vCPUs (AMD EPYC).", "Our DFT code, r²SCAN DFPT Γ-point phonons, permittivity and Born charges with their ground state (52 atoms, 16 k-points, further k-points of its own for the field's response): 5.8 min on 16 vCPUs (AMD EPYC).", "pydefect, finite-size charge corrections, 17 runs: 2 to 3 s each on 4 vCPUs, summing to 40 s.", "Its runs, timed or not, include those on the perfect crystal, and any on an element, but not those behind its hull of competing phases."]}}